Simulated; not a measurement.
{"formula": "VMnNiPt", "space_group": "Pmmm", "property": "Bader charges", "method": {"name": "r²SCAN, with Bader's analysis of the density", "program": "our DFT code", "known_error": "In our tests on over 100 crystals, our DFT code's and VASP's mean charges of an element differed by 0.01 e in the median, and by about 0.3 e at most, in perchlorates, where our DFT code's match a calculation with all the electrons."}, "notes": ["A Bader charge is not an oxidation state: in a salt it's usually smaller, and in an alloy it also counts how the atoms share the space.", "Our own script averages the atoms' charges, and gives any maximum of the density on a bond between two like atoms of a non-metal or metalloid to those atoms.", "Electrons between the atoms, as in an electride, count as an atom's unless the density has a maximum there.", "The values leave out spin–orbit coupling.", "The remaining notes are on the crystal's structure and ground state.", "r²SCAN can give a metal moments that are too large, or that the real one lacks, and can choose the wrong order."], "values": {"mean_charges_e": {"V": 1.08, "Mn": 0.55, "Ni": -0.28, "Pt": -1.35}, "mean_basin_volumes_Å3": {"V": 10.0, "Mn": 10.9, "Ni": 12.3, "Pt": 19.4}}, "structure": {"cell": {"a": 3.73, "b": 3.722, "c": 3.786}, "sites": [["V", "1a", 0, 0, 0], ["Mn", "1f", 0.5, 0.5, 0], ["Ni", "1d", 0.5, 0, 0.5], ["Pt", "1g", 0, 0.5, 0.5]], "relaxed_in": "r²SCAN", "starting_structure": "a calculated one from the Alexandria database"}, "ground_state": {"method": "r²SCAN", "program": "our DFT code", "energy_above_hull_meV_per_atom": 3, "magnetic_order": "ferrimagnetic"}, "repeats": [{"of": "Bader's analysis", "report": ["The program critic2 divided VASP's r²SCAN density of our DFT code's structure among the atoms by Bader's method.", "Bader charges, in e, as each element's mean: V +1.06, Mn +0.55, Ni −0.28 and Pt −1.34."]}], "run_times": {"this_property": ["Our DFT code, r²SCAN single point with Bader charges (4 atoms, 4,056 k-points, spin-polarised): 54 s on 16 vCPUs (AMD EPYC)."]}}